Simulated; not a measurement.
{"formula": "Ca3IrZn3", "space_group": "C2/m", "property": "plasma frequency and Fermi velocity", "method": {"name": "r²SCAN", "program": "The DFT code and BoltzTraP2 26.3.1", "known_error": "In our tests on 28 metals, its plasma frequencies missed the measured ones by 13% in the median and were mostly too high, most of all in the magnets Fe and FeSn, at 1.7 and 2.6 times the measured."}, "notes": ["BoltzTraP2 interpolated the bands from 1573 irreducible k-points. The sums over the Fermi surface are at 300 K, without spin–orbit coupling. The plasma frequency is Drude's, unscreened. All electrons are taken to have one mean free path λ, which isn't calculated. Correlations that make electrons heavier are left out."], "structure": {"cell": {"a": 10.743, "b": 4.18, "c": 15.233, "beta": 106.45}, "sites": [["Ca", "4i", 0.0225, 0, 0.3885], ["Ca", "4i", 0.1118, 0, 0.9223], ["Ca", "4i", 0.2544, 0, 0.246], ["Ir", "4i", 0.277, 0, 0.6214], ["Zn", "4i", 0.3229, 0, 0.4635], ["Zn", "4i", 0.4046, 0, 0.9227], ["Zn", "4i", 0.4512, 0, 0.7676]], "relaxed_in": "r²SCAN", "starting_structure": "a calculated one from the Alexandria database"}, "values": {"plasma_frequency_eV": 2.92, "rms_fermi_velocity_1e5_m_per_s": 3.71, "resistivity_times_mean_free_path_1e-16_ohm_m2": 24.5, "lowest_plasma_frequency_eV": 2.22, "highest_plasma_frequency_eV": 3.43, "resistivity_times_mean_free_path_along_best_axis_1e-16_ohm_m2": 19.1, "resistivity_times_mean_free_path_along_worst_axis_1e-16_ohm_m2": 34.2}, "ground_state": {"method": "r²SCAN", "program": "dft", "energy_above_hull_meV_per_atom": 33, "magnetic_order": "none"}, "notes_on_the_results": {"notes": ["The plasma frequency is 3.43 eV along b, 2.98 at 6° from c and 2.22 at 6° from the normal to the bc plane, with a root mean square of 2.92. On their own k-mesh, these sums have 0.55 states per eV and atom at the Fermi level.", "The resistivity times λ is 19.1 × 10⁻¹⁶ Ω m² along b, 24.3 at 6° from the normal to the ab plane and 34.2 at 6° from a, with a harmonic mean of 24.5."]}, "run_times": {"this_property": ["r²SCAN single point with band energies, 7 runs (14 atoms, 144 k-points): from 15 s (bands at 64 k-points) to 98 s (bands at 1,573 k-points) on 16 vCPUs (AMD EPYC), summing to 5.4 min.", "BoltzTraP2, band interpolation and Boltzmann transport, 4 runs (14 atoms): from 3 s (8 bands, 64 irreducible k-points) to 11 s (9 bands, 1,573 irreducible k-points) on 4 vCPUs (AMD EPYC), summing to 22 s.", "Together these used 88 vCPU-minutes."]}}